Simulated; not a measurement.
{"formula": "HfZrSi", "space_group": "Ima2", "property": "optical response and colour of a metal", "method": {"name": "r²SCAN", "program": "dft", "known_error": "In our tests on 21 metals, its reflectance near 633 nm missed the measured one by 4 percentage points in the median, but by 19 to 28 in copper, TiN and AuAl₂, and in an earlier test by 38 in VN."}, "notes": ["The spectrum is that of independent particles, without local fields or spin–orbit coupling. The free electrons' damping isn't calculated, but taken as 0.1 eV. The transitions between bands are smeared by 0.1 eV, and their lifetimes, which would smooth peaks and dips, are left out.", "A reflectance is a flat surface's at normal incidence, and the colour is that of its mirror reflection in daylight. They and ε are means over polarisations. The film is free-standing and has that mean ε, and the sunlight is AM1.5G. The sphere is far smaller than the wavelength, and a value for a range is a mean over photon energy.", "The lowest plasmon is taken as the first energy at which ε₁ rises through zero with an ε₂ under 2, or under 5 if that zero is sharp. The strongest peak of energy loss can lie far higher. Over 8 eV ε₁ often grazes zero, so the plasmon can be many eV wide, and another zero could have counted. Its energy hasn't been tested against measurement."], "structure": {"cell": {"a": 5.23, "b": 6.597, "c": 6.597}, "sites": [["Hf", "4b", 0.25, 0.1571, 0], ["Zr", "4b", 0.25, 0.6572, 0.1857], ["Si", "4a", 0, 0, 0.342]], "relaxed_in": "r²SCAN", "starting_structure": "a calculated one from the Open Quantum Materials Database"}, "values": {"unscreened_plasma_energy_of_free_electrons_eV": 3.53, "least_unscreened_plasma_energy_over_polarisations_eV": 2.74, "polarisation_of_plasmon_and_onset": "along a", "lowest_plasmon_eV": 18.12, "interband_onset_eV": null, "reflectance_percent": {"450 nm": 48, "550 nm": 49, "633 nm": 51, "650 nm": 51}, "permittivity_at_633_nm": {"ε1": 4.3, "ε2": 19}, "interband_ε2": {"0.5 eV": 45, "0.75 eV": 33, "1 eV": 28, "1.25 eV": 25, "1.5 eV": 23, "2 eV": 19, "3 eV": 16, "5 eV": 8.0}, "colour_CIELAB": {"L*": 75, "a*": 2, "b*": 1, "C*": 2}, "sunlight_absorbed_by_an_opaque_piece_percent": 46, "daylight_through_a_10_nm_film_percent": 25, "width_of_hyperbolic_range_eV": 0.0, "absorption_of_a_small_sphere_in_water_um2_per_um3": {"400 to 700 nm": 14, "700 to 1350 nm": 5.0}, "mean_interband_ε2_from_800_to_2500_nm": 29}, "ground_state": {"method": "r²SCAN", "program": "dft", "energy_above_hull_meV_per_atom": 4, "magnetic_order": "none"}, "notes_on_the_results": {"notes": ["The free electrons' plasma energy is 3.53 eV (4.7 along a, 2.7 along b and 2.7 along c). The plasmon is given for light polarised along a, where the crystal conducts best. That polarisation's ε₁ first rises through zero at 2.32 eV, but with an ε₂ of 13 that is too damped to count as a plasmon. The lowest zero that is sharp, or has little loss, is the plasmon at 18.12 eV.", "Up to 8 eV, the mean ε₂ of the transitions between bands has a local peak of 11 at 6.4 eV. For light polarised along a, the ε₂ of the transitions between bands is already over 1 at 0.3 eV, the lowest energy that is looked at, so no onset is given. A clear window, in which it stays under 1 just above the plasmon, is looked for only where the plasmon lies under 5 eV.", "At 633 nm, by axis, ε is −2.3 + 15i along a, 7.7 + 21i along b and 7.4 + 21i along c.", "The absorption of a small sphere of it in water has no strong, clear peak between 0.5 and 5 eV, but rises to 49 μm² per μm³ by 5 eV. The sphere's plasmon needs ε₁ near −3.5 and a small ε₂.", "From 0.43 eV to 2.32 eV, ε₁ is negative for one polarisation and positive for another, and that is the widest of several such stretches. But to count as hyperbolic it has to be larger in size than ε₂ in both, and no such range is 0.05 eV wide. Within that stretch it comes nearest at 1.32 eV, where ε is −14 + 27i along a, 12 + 24i along b and 12 + 24i along c."]}, "run_times": {"this_property": ["r²SCAN single point with independent-particle optics (6 atoms, 500 k-points, 250-point k-mesh for the optics, 97 bands, k·p interpolation between the k-points): 1.9 min on 4 vCPUs (Intel Xeon)."]}}